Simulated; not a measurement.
{"formula": "Y2SiBr2", "space_group": "R-3m", "property": "refractive index and optical absorption", "method": {"name": "r²SCAN+rVV10 by independent particles, moved to HSE06's gap, without excitons, local fields, phonons or spin–orbit coupling", "program": "dft", "known_error": "In our tests on 54 crystals with direct gaps over 1.2 eV, it missed the refractive index measured below the gap by 3% on average, while Abbe numbers were about a quarter too high, and absorption near the edge was often only half the measured."}, "notes": ["Local fields would lower the index and the absorption most for light polarised perpendicular to its layers. In our tests on four layered semiconductors, that index less the one within the layers was 0.2 to 0.6 too high, so a large birefringence may be half the real one, and a small one many times too small or of the wrong sign.", "Coordinates of k are in the reciprocal axes of the conventional cell."], "caution": "The crystal's structure or ground state is in some doubt; see the notes after the results.", "values": {"refractive_index_at_long_wavelengths": 3.47, "electronic_permittivity": 12.4, "refractive_index_at_589_nm": 2.18, "refractive_index_at_589_nm_by_polarisation": {"across c": 1.69, "along c": 3.16}, "birefringence_at_long_wavelengths": 1.197, "birefringence_at_589_nm": 1.468, "abbe_number": null, "onset_of_direct_absorption_at_1_per_μm_eV": 0.88, "onset_above_band_gap_eV": 0.46, "onset_of_direct_absorption_at_10_per_μm_eV": 0.9, "direct_absorption_at_589_nm_per_μm": 35, "efficiency_of_an_ideal_solar_cell_0.5_μm_thick_by_direct_absorption_percent": 8.0}, "structure": {"cell": {"a": 4.1, "c": 29.383}, "sites": [["Y", "6c", 0, 0, 0.3875], ["Si", "3a", 0, 0, 0], ["Br", "6c", 0, 0, 0.2194]], "relaxed_in": "r²SCAN+rVV10", "starting_structure": "a calculated one, made by putting other elements into a structure from the Materials Project or the Crystallography Open Database and relaxing it with the learned potential PET-OMat"}, "ground_state": {"method": "r²SCAN+rVV10", "program": "dft", "energy_above_hull_meV_per_atom": 0, "magnetic_order": "none"}, "notes_on_the_results": {"notes": ["Every transition is moved up by 0.26 eV, which makes the least direct gap 0.88 eV, as in HSE06. The band gap in HSE06 is 0.42 eV, and without phonons nothing is absorbed between the two.", "The transition across r²SCAN+rVV10's least direct gap, at the zone-boundary point k = (0.5, 0, 0.5), is allowed: its Kane energy 2|p|²/m is 1.55 eV, as a mean over polarisations (2.3 across c and 0.00 along c).", "Some polarisation reaches 1 per μm at 0.88 eV, and at 1.58 eV all of them do, a spread of 0.70 eV. By axis, it is first reached at 0.88 eV across c and 1.58 eV along c.", "Up to 8 eV, the mean ε₂, smoothed by 0.1 eV, has peaks of 16 at 1.0 eV, 4.9 at 3.3 eV, 6.3 at 4.8 eV and 7.5 at 7.1 eV.", "Light of 589 nm lies above the direct gap, so the index there is the real part of a complex one, which we haven't tested and which can change fast with the wavelength. The mean index doesn't rise from 656 nm to 486, where it is 2.68 and 1.99, so it has no Abbe number.", "The mean indices, the absorption, its onsets and the efficiency are from n and k averaged over the three principal polarisations, whose permittivities are the eigenvalues of the complex tensor. The electronic permittivity is the mean of those eigenvalues in the static limit, and so needn't be the mean index squared. At 589 nm the three polarisations have indices of 1.69, 1.69 and 3.16, and coefficients 4πk/λ of 47, 47 and 11 per μm. Where the polarisations differ much, a real film or powder can be far from their mean, depending on its grains' size and orientation. Strong transitions at lower photon energies push at least one polarisation's ε₁ near or below zero there. Local fields and those transitions' lifetimes would move and weaken that resonance, so the values at this wavelength are only rough.", "Sunlight (AM1.5G) offers 66.8 mA/cm² above the band gap of 0.42 eV, of which a film 500 nm thick on a mirror, with no reflection at its front, absorbs 52.1 by direct transitions. With only the radiative loss of a perfect absorber with that gap, a film's efficiency would be 8.0%.", "The onsets share the error of HSE06's gap. In our tests on 27 semiconductors to which it gave under 1 eV, HSE06 missed the measured gap by 0.2 eV on average.", "The remaining notes are on the crystal's structure and ground state.", "In r²SCAN+rVV10, a gap as narrow as this crystal's is often half the real one, or less."]}, "run_times": {"this_property": ["HSE06 single point with band energies, 2 runs (5 atoms, 121 k-points): 14 s (bands at 3 k-points) and 14 s (bands at 6 k-points) on 16 vCPUs (Intel Xeon).", "r²SCAN+rVV10 single point with independent-particle optics (5 atoms, 338 k-points, 169-point k-mesh for the optics, 56 bands, k·p interpolation between the k-points): 32 s on 4 vCPUs (Intel Xeon).", "r²SCAN+rVV10 single point with independent-particle optics (5 atoms, 338 k-points, 1 k-point for the optics, 19 empty bands): 16 s on 4 vCPUs (Intel Xeon).", "Together these used 11 vCPU-minutes."]}}